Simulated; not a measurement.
{"formula": "K4CaU3O12", "space_group": "Im-3m", "property": "phonon spectrum", "method": {"name": "harmonic phonons by finite displacements in r²SCAN", "program": "Our DFT code for the forces and phonopy 4.13 for the interpolation, with our own scripts for the force constants and sums", "known_error": "In our tests of r²SCAN, 11 of 136 crystals with a measured structure had an imaginary mode, and in 7 crystals whose lowest mode was at 20i to 73i cm⁻¹, VASP's lay within 9 cm⁻¹ of it."}, "notes": ["The force constants are from frozen waves at 3 distinct wavevectors, on a superlattice that is at least 14 Å across.", "The LO–TO splitting is from Born charges and ε∞ found by perturbation theory in our DFT code with r²SCAN.", "The zone's boundary is listed only where a wave doubles the cell.", "The dispersion's lines are in the reciprocal axes of the conventional cell, and run from Γ up to the wave that doubles the primitive cell. A point with * is interpolated, which is least sure for the lowest branches, and can make a real mode imaginary. At ζ = 0 the longitudinal modes have their shift for that direction.", "A negative frequency is an imaginary one.", "The vibrations are calculated without spin–orbit coupling, which can shift them with such heavy atoms.", "The remaining notes are on the crystal's structure and ground state.", "Where empty 5f levels set the gap, that in r²SCAN can be far narrower than a hybrid functional's, and we haven't tested it against measurement.", "With spin–orbit coupling a gap in r²SCAN is usually too narrow, so it needn't be nearer the real one than the gap without."], "caution": "Some of these results are doubtful; see the notes after them.", "structure": {"cell": {"a": 8.602}, "sites": [["K", "8c", 0.25, 0.25, 0.25], ["Ca", "2a", 0, 0, 0], ["U", "6b", 0, 0.5, 0.5], ["O", "12d", 0.25, 0, 0.5], ["O", "12e", 0.2734, 0, 0]], "relaxed_in": "r²SCAN", "starting_structure": "a measured one from the Crystallography Open Database"}, "values": {"has_imaginary_modes": true, "most_imaginary_frequency_cm-1": -32, "most_imaginary_at": "H", "highest_frequency_cm-1": 814, "optical_frequencies_at_gamma_cm-1": [-22, -22, -22, 93, 97, 97, 97, 102, 102, 102, 111, 111, 112, 112, 112, 120, 120, 120, 170, 170, 170, 180, 180, 180, 208, 208, 208, 210, 210, 210, 252, 255, 255, 255, 256, 256, 256, 268, 268, 268, 296, 296, 296, 336, 336, 336, 459, 459, 464, 464, 464, 645, 645, 645, 732, 794, 794], "frequencies_at_zone_boundary_cm-1": {"H": [-32, -32, -32, 64, 64, 64, 84, 84, 84, 96, 96, 96, 109, 111, 111, 111, 119, 119, 119, 133, 133, 170, 170, 170, 178, 178, 178, 218, 218, 218, 225, 225, 225, 244, 244, 244, 245, 245, 245, 258, 258, 258, 319, 319, 319, 322, 322, 322, 411, 411, 464, 464, 464, 653, 653, 653, 655, 745, 745, 814], "N": [58, 68, 74, 87, 89, 95, 98, 100, 102, 103, 104, 108, 111, 112, 114, 116, 116, 118, 118, 120, 123, 123, 134, 150, 151, 154, 180, 187, 217, 219, 221, 227, 230, 232, 247, 248, 255, 258, 261, 262, 284, 290, 290, 301, 310, 321, 322, 329, 347, 384, 464, 483, 491, 503, 630, 648, 759, 764, 785, 797]}, "dispersion_cm-1": {"(ζ, 0, 0)": {"ζ = 0": [-22, -22, -22, 0, 0, 0, 93, 97, 97, 99, 102, 102, 102, 111, 111, 112, 112, 112, 120, 120, 129, 170, 170, 170, 180, 180, 180, 208, 208, 208, 210, 210, 211, 252, 255, 255, 256, 256, 256, 267, 267, 267, 296, 296, 296, 296, 336, 336, 336, 459, 459, 464, 464, 574, 645, 645, 732, 755, 794, 794], "ζ = 1/2*": [-26, 46, 46, 81, 81, 94, 95, 97, 97, 100, 101, 101, 109, 111, 112, 112, 115, 118, 118, 119, 119, 133, 142, 143, 178, 178, 179, 213, 213, 213, 216, 225, 225, 247, 247, 249, 251, 251, 257, 262, 273, 273, 305, 306, 306, 326, 327, 329, 329, 461, 461, 464, 464, 542, 649, 649, 740, 745, 776, 806], "ζ = 1": [-32, -32, -32, 64, 64, 64, 84, 84, 84, 96, 96, 96, 109, 111, 111, 111, 119, 119, 119, 133, 133, 170, 170, 170, 178, 178, 178, 218, 218, 218, 225, 225, 225, 244, 244, 244, 245, 245, 245, 258, 258, 258, 319, 319, 319, 322, 322, 322, 411, 411, 464, 464, 464, 653, 653, 653, 655, 745, 745, 814]}, "(ζ, ζ, 0)": {"ζ = 0": [-22, -22, -22, 0, 0, 0, 93, 97, 97, 99, 102, 102, 102, 111, 111, 112, 112, 112, 120, 120, 129, 170, 170, 170, 180, 180, 180, 208, 208, 208, 210, 210, 211, 252, 255, 255, 256, 256, 256, 267, 267, 267, 296, 296, 296, 296, 336, 336, 336, 459, 459, 464, 464, 574, 645, 645, 732, 755, 794, 794], "ζ = 1/4*": [35, 46, 47, 49, 65, 71, 94, 96, 97, 98, 101, 110, 111, 112, 112, 114, 114, 118, 118, 122, 129, 140, 146, 157, 160, 173, 186, 198, 211, 213, 215, 221, 225, 244, 249, 253, 255, 255, 266, 267, 277, 279, 289, 298, 300, 303, 330, 331, 333, 437, 464, 465, 477, 543, 638, 647, 748, 758, 790, 795], "ζ = 1/2": [58, 68, 74, 87, 89, 95, 98, 100, 102, 103, 104, 108, 111, 112, 114, 116, 116, 118, 118, 120, 123, 123, 134, 150, 151, 154, 180, 187, 217, 219, 221, 227, 230, 232, 247, 248, 255, 258, 261, 262, 284, 290, 290, 301, 310, 321, 322, 329, 347, 384, 464, 483, 491, 503, 630, 648, 759, 764, 785, 797]}, "(ζ, ζ, ζ)": {"ζ = 0": [-22, -22, -22, 0, 0, 0, 93, 97, 97, 99, 102, 102, 102, 111, 111, 112, 112, 112, 120, 120, 129, 170, 170, 170, 180, 180, 180, 208, 208, 208, 210, 210, 211, 252, 255, 255, 256, 256, 256, 267, 267, 267, 296, 296, 296, 296, 336, 336, 336, 459, 459, 464, 464, 574, 645, 645, 732, 755, 794, 794], "ζ = 1/2*": [77, 77, 91, 91, 91, 94, 94, 94, 100, 106, 106, 106, 116, 116, 116, 116, 116, 116, 119, 119, 131, 145, 145, 145, 156, 160, 160, 160, 202, 202, 222, 222, 222, 242, 242, 242, 271, 271, 271, 278, 278, 292, 292, 292, 310, 321, 321, 321, 385, 385, 385, 494, 494, 494, 630, 630, 782, 785, 785, 785], "ζ = 1": [-32, -32, -32, 64, 64, 64, 84, 84, 84, 96, 96, 96, 109, 111, 111, 111, 119, 119, 119, 133, 133, 170, 170, 170, 178, 178, 178, 218, 218, 218, 225, 225, 225, 244, 244, 244, 245, 245, 245, 258, 258, 258, 319, 319, 319, 322, 322, 322, 411, 411, 464, 464, 464, 653, 653, 653, 655, 745, 745, 814]}}, "density_of_states": {"bin_width_cm-1": 50, "percent_of_modes": [2, 15, 22, 7, 13, 12, 9, 1, 2, 5, 1, 0, 3, 0, 1, 5, 1], "percent_imaginary": 0.3}, "mean_frequency_cm-1": null, "zero_point_energy_meV_per_atom": null, "vibrational_entropy_J_per_K_mol_atoms": null, "isochoric_heat_capacity_J_per_K_mol_atoms": null}, "ground_state": {"method": "r²SCAN", "program": "our DFT code", "energy_above_hull_meV_per_atom": 0, "magnetic_order": "none"}, "notes_on_the_results": {"notes": ["There are imaginary modes at 2 of the 3 wavevectors that were calculated. The lowest calculated mode is 32i cm⁻¹ at H. It has 100% of its kinetic energy on O. O moves furthest. So the crystal would distort at 0 K, unless zero-point motion prevents it. Heat can make such a structure stable, which harmonic phonons can't show.", "The optical frequencies at Γ are without the shift of the longitudinal modes, which takes none above the highest.", "The sums over the modes don't count as values, since they need every mode to be real. With every imaginary mode, which is 0.3% of all, taken as a real one of the same size, the sums over the zone give a mean frequency of 259 cm⁻¹, a zero-point energy of 48.2 meV per atom, and at 298 K an entropy of 27.8 and a heat capacity of 21.3 J/(K·mol of atoms)."]}, "run_times": {"this_property": ["Our DFT code, r²SCAN single point (20 atoms, 128 k-points): 21 s on 4 vCPUs (AMD EPYC).", "Our DFT code, r²SCAN single point, 19 runs: from 19 s (20 atoms, 128 k-points) to 66 s (40 atoms, 64 k-points) on 16 vCPUs (AMD EPYC), summing to 14 min.", "Our DFT code, r²SCAN DFPT permittivity and Born charges with their ground state (20 atoms, 4×4×4 k-mesh, 4×4×4 k-mesh for the field's response in a reduced basis): 97 s on 16 vCPUs (AMD EPYC).", "phonopy, phonon spectrum and thermal properties from given force constants (20 atoms): 2 s on 4 vCPUs (AMD EPYC).", "phonopy, phonon density of states from given force constants (20 atoms): 2 s on 4 vCPUs (AMD EPYC).", "phonopy, phonon dispersion from given force constants (20 atoms): 2 s on 4 vCPUs (AMD EPYC).", "Together these used 4.2 vCPU-hours."]}}